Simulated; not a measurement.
{"formula": "La2RuSn4", "space_group": "Amm2", "property": "Mössbauer parameters", "of": {"nucleus": "99Ru"}, "method": {"name": "r²SCAN", "program": "dft", "known_error": "In our tests its isomer shifts missed 11 measured ones by 0.06 mm/s on average, of a range of 1.9."}, "notes": ["The parameters are for atoms at rest. Velocities are for the γ ray of 89.4 keV. The coupling is eQVzz, for the excited level's tabulated quadrupole moment Q of +231 mb (Stone, IAEA, INDC(NDS)-0833, 2021).", "The isomer shift is against Ru metal, from the density at the nucleus by a straight line that is fitted to the measured shifts of 11 sites. Four of those are complex ions, which we calculated in salts of our own choice. We haven't compared this nucleus's calculated couplings with measured ones.", "Spin–orbit coupling is left out, which can move the gradients at and beside Sn. In our tests it moved some heavy elements' by next to nothing, and Bi's in Bi₂Se₃ by over half."], "values": {"sites": {"Ru": {"isomer_shift_mm_per_s": -0.49, "quadrupole_coupling_mm_per_s": -0.27, "Vzz_1e21_V_per_m2": -3.45, "asymmetry": 0.23, "Vzz_axis": "along c (towards a neighbouring Sn)"}}}, "structure": {"cell": {"a": 4.628, "b": 4.716, "c": 17.349}, "sites": [["La", "2a", 0, 0, 0], ["La", "2b", 0.5, 0, 0.2073], ["Ru", "2a", 0, 0, 0.7969], ["Sn", "2a", 0, 0, 0.3634], ["Sn", "2a", 0, 0, 0.6482], ["Sn", "2b", 0.5, 0, 0.535], ["Sn", "2b", 0.5, 0, 0.8642]], "relaxed_in": "r²SCAN", "starting_structure": "a calculated one from the Materials Project"}, "ground_state": {"method": "r²SCAN", "program": "dft", "energy_above_hull_meV_per_atom": 42, "magnetic_order": "none"}, "notes_on_the_results": {"notes": ["By Löwdin's projections, Ru's d orbitals hold 7.60 electrons, and dxy + dx²−y² − (dxz + dyz)/2 − dz² is −0.12, with z along the axis of Vzz. These counts move charge from anions to cations, so they compare only between sites with like neighbours, and to about 0.03 electron. A positive imbalance makes Vzz more positive, but uneven p orbitals, which aren't counted, often outweigh it.", "The remaining notes are on the crystal's structure and ground state.", "The crystal lies 42 meV per atom above another structure of this formula, one built by analogy in space group Pnma."]}, "run_times": {"this_property": ["r²SCAN single point with electric field gradients, 2 runs (7 atoms): 19 s (1,080 k-points) and 49 s (2,240 k-points) on 16 vCPUs (AMD EPYC).", "r²SCAN single point (7 atoms, 512 k-points): 71 s on 4 vCPUs (AMD EPYC).", "Together these used 23 vCPU-minutes."]}}